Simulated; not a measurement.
{"formula": "GeTe", "space_group": "Pmmn", "property": "band gap under pressure", "method": {"name": "r²SCAN+rVV10, from cells of slightly less and more volume with the shape and atoms relaxed, at 0 K", "program": "dft", "known_error": "In our tests of r²SCAN on nine mostly stiff crystals without moments, the gap's dE/d ln V was on average 1.0 eV from the measured one and its dE/dP 7 meV per GPa, though a soft crystal's error per GPa can be many times that."}, "notes": ["The slopes leave out spin–orbit coupling, which can change them."], "caution": "Some of these results are doubtful; see the notes after them.", "values": {"gap_slope_with_pressure_meV_per_GPa": null, "gap_slope_with_log_volume_eV": null, "least_direct_gap_slope_with_log_volume_eV": null, "hydrostatic_bulk_modulus_GPa": 32.4}, "measured": ["Measured on GeTe (R3m): bulk modulus 35 GPa (synchrotron powder XRD in a diamond anvil cell).", "Measured on GeTe (R3m): bulk modulus 36.7 GPa (resonant ultrasound spectroscopy at room temperature)."], "structure": {"origin_choice": 2, "cell": {"a": 4.188, "b": 5.954, "c": 4.285}, "sites": [["Ge", "2a", 0.25, 0.25, 0.1928], ["Te", "2b", 0.25, 0.75, 0.2515]], "relaxed_in": "r²SCAN+rVV10", "starting_structure": "a calculated one from the Alexandria database"}, "ground_state": {"method": "r²SCAN+rVV10", "program": "dft", "energy_above_hull_meV_per_atom": 46, "band_gap_eV": 0.23, "band_gap_with_spin_orbit_eV": 0.2, "magnetic_order": "none"}, "notes_on_the_results": {"notes": ["With 1% less and more volume (steps of 0.01 in ln V), and the shape and atoms relaxed, the pressure changes by +0.33 and −0.32 GPa, which is a bulk modulus of 32.4 GPa. Each 1% of volume changes a by 0.12%, b by 0.26% and c by 0.62%.", "The r²SCAN+rVV10 gap changes by −32 meV when squeezed and by +44 meV when stretched. Those make no single slope. The squeezed side alone gives a dE/d ln V of 3.17 eV and the stretched side 4.41, and neither counts as a result.", "The least direct gap changes by −13 meV when squeezed and by +42 meV when stretched. Those make no single slope. The squeezed side alone gives a dE/d ln V of 1.31 eV and the stretched side 4.23, and neither counts as a result.", "The remaining notes are on the crystal's structure and ground state.", "The crystal lies 46 meV per atom above another structure of this formula, one from Alexandria in space group R-3m, whose strongest bonds, judged by their lengths, form layers.", "Another structure of this formula, one from the Materials Project in space group R3m, lies 21 meV per atom below the crystal.", "In r²SCAN+rVV10, a gap as narrow as this crystal's is often half the real one, or less."]}, "run_times": {"this_property": ["r²SCAN+rVV10 relaxation in a fixed cell, 6 runs (4 atoms, 350 k-points): from 10 s (1 step) to 19 s (4 steps) on 4 vCPUs (AMD EPYC), summing to 85 s.", "r²SCAN+rVV10 single point with band energies, 3 runs (4 atoms): from 10 s (200 k-points, bands at 209 k-points) to 12 s (216 k-points, bands at 219 k-points) on 4 vCPUs (AMD EPYC), summing to 33 s.", "Together these used 7.9 vCPU-minutes."]}}